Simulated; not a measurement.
{"formula": "PdAuSn6", "space_group": "C2/m", "property": "Mössbauer parameters", "of": {"nucleus": "197Au"}, "method": {"name": "r²SCAN", "program": "dft", "known_error": "Those of linear gold(I) were 11 to 38% too small, and those of square-planar gold(III) up to 1.9 mm/s off, most of all where the measured one is near zero."}, "notes": ["Spin–orbit coupling is left out, which can move the gradients at and beside Au and Sn. In our tests it moved some heavy elements' by next to nothing, and Bi's in Bi₂Se₃ by over half.", "The line was fitted to shifts from −1.47 to +2.45 mm/s, so one outside that range may be further off.", "The remaining notes are on the crystal's structure and ground state.", "r²SCAN puts grey tin, the reference for Sn, about 0.1 eV per atom too far below white tin, the metal (against the real difference in Mehl et al., arXiv:2010.07168). So a metal's formation energy can be about 0.1 eV too high for each Sn atom, as our fit to measured intermetallics also finds, with a wide scatter. That changes its energy above the hull only where elemental Sn is a competing phase."], "values": {"sites": {"Au": {"isomer_shift_mm_per_s": null, "quadrupole_splitting_mm_per_s": 0.6, "Vzz_1e21_V_per_m2": 5.65, "asymmetry": 0.16, "Vzz_axis": "at 65° to its shortest bond (to Sn)"}}}, "structure": {"cell": {"a": 13.659, "b": 9.54, "c": 9.517, "beta": 135.61}, "sites": [["Pd", "4e", 0.25, 0.25, 0], ["Au", "4f", 0.25, 0.25, 0.5], ["Sn", "4i", 0.1578, 0, 0.9898], ["Sn", "4i", 0.1491, 0, 0.2945], ["Sn", "8j", 0.0028, 0.3437, 0.6584], ["Sn", "8j", 0.1562, 0.3457, 0.1488]], "relaxed_in": "r²SCAN", "starting_structure": "a calculated one from the Alexandria database"}, "ground_state": {"method": "r²SCAN", "program": "dft", "energy_above_hull_meV_per_atom": 82, "magnetic_order": "none"}, "notes_on_the_results": {"notes": ["The parameters are for atoms at rest. Velocities are for the γ ray of 77.3 keV. The splitting has the sign of eQVzz, for the ground level's tabulated quadrupole moment Q of +547 mb (Stone, IAEA, INDC(NDS)-0833, 2021).", "At Au the isomer shift comes out as +3.82 mm/s.", "At Au, a coarser mesh of k-points changes the quadrupole splitting by 0.05 mm/s.", "By Löwdin's projections in the DFT code, Au's d orbitals hold 9.55 electrons, and dxy + dx²−y² − (dxz + dyz)/2 − dz² is −0.03, with z along the axis of Vzz. These counts move charge from anions to cations, so they compare only between sites with like neighbours, and to about 0.03 electron. A positive imbalance makes Vzz more positive, but uneven p orbitals, which aren't counted, often outweigh it.", "The isomer shift is against a source in Pt, from the density at the nucleus by a straight line that is fitted to the measured shifts of 12 sites. It misses those by nearly a fifth of their range, so the shift isn't given as a value."]}, "run_times": {"this_property": ["r²SCAN single point with electric field gradients (16 atoms, 500 k-points): 67 s on 16 vCPUs (Intel Xeon).", "r²SCAN single point with electric field gradients on a coarser k-mesh as a check (16 atoms, 6×6×6 k-mesh): 3.1 min on 4 vCPUs (Intel Xeon).", "r²SCAN single point (16 atoms, 6×6×6 k-mesh): 17 s on 16 vCPUs (AMD EPYC).", "Together these used 35 vCPU-minutes."]}}